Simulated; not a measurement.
{"defect": "O in place of N", "place": "1.1 Å into the GaN from interface 2, the N face, (000-1), of GaN under Al₂O₃", "stack": "Al₂O₃ on GaN(0001)", "series": ["O on the N site of GaN in a stack of Al₂O₃ on GaN(0001), by its depth at interface 2, the N face, (000-1), of GaN under Al₂O₃"], "model": "The clean cell has 285 atoms and is 11.5 × 11.5 Å in the plane. It repeats 13 Å of GaN and 11 Å of amorphous Al₂O₃, with no vacuum. The cell is a periodic stack of 13 Å of GaN(0001), at its own r²SCAN lattice in the plane, and 11 Å of amorphous Al₂O₃, of about 3.2 g/cm³. The channel's two faces have 14 Ga–O, 12 N–Al, 3 N–H and 1 Ga–H bonds. The film has just enough oxygen to close every shell. The learned potentials NEP89 and PET-MAD melted the film and cooled it over about 110 ps, with restraints that kept the faces' chosen bonds, the layers and a small dipole, and hindered its crystallising. It was chosen from several such quenches for a clean gap and a weak field in the channel, in r²SCAN. r²SCAN made and undid 24 defects in it, to let it settle, and relaxed its atoms and its period. A real interface has many local structures, and this is only one model. The disorder of so small a cell leaves a built-in field of about 0.9 V/nm in the film, in HSE06, which shifts its levels with depth. The Al₂O₃ has partly ordered, following the crystal, with its O in five planes, so it is no true glass, though its band edges are taken as the glass's.", "method": "Plane-wave PAW DFT in our DFT code, with waves that fade out about a cutoff of 510 eV and end at 561, the one k-point (¼, ¼, ¼) and 0.01 eV of Gaussian smearing. The meta-GGA r²SCAN and the screened hybrid HSE06 each relaxed all the atoms, at a fixed lattice. The learned potential PET-MAD, which knows no charge, relaxed 52 starts near this site and proposed 14 forms. Rough neutral single points, and then the relaxed states' orbitals, suggested which charges could be stable with the Fermi level between about -1.5 and 4.0 eV on HSE06's scale below. No charge past ±4 was tried, nor past ±2 in a cell that differs from the clean one only by an O atom or an added H. r²SCAN relaxed the likeliest forms, and some that were built by rule, with the charge +1 or 0. In each charge that it held, it also relaxed any new form among the lowest two that another learned potential found from those forms and 32 or more distortions. That search had two rounds, whose starts and forms are counted together, repeats included. The second had more and other distortions, and handed up to twice as many forms to r²SCAN. HSE06 relaxed the lowest of them and further starts, with the charge +1, 0 or −1. Each charge's lowest state was then solved again, in every functional, with a free spin and a search for lower electronic states. A charge counts only if it stays at the defect. Its periodic images are removed by this study's own solution of Komsa and Pasquarello's model, with a Gaussian charge and a fitted dipole between layers of calculated permittivity, lined up at the far atoms. As a check, HSE06 relaxed each state again in a cell of twice the area, without that search. A layer's band edges are calculated apart, in the same functional on a k-mesh, and lined up by the potential at its inner atoms. They are the bulk material's, and lack a thin layer's confinement, though a monolayer's are those of the lone sheet. A crystal's have r²SCAN's shift from spin–orbit coupling, which nothing else has, and a glass's lie in the tails of its bands. No energy has vibrations or temperature.", "known_errors": "Against 10 measured levels of dangling bonds at Si and SiC under SiO₂, HSE06 was 0.58 eV off on average (28% of the gap). That failed our check, as it did no better between like cases than predicting no change. On Si its +1/0 levels were on average 0.31 eV too low (28%), and its 0/−1 levels 0.13 eV too high (12%). On SiC those of a C adatom over a second-layer C, which may not be the measured centre, were 2.01 eV too high (62%). On the hollow site, which was tried afterwards, its +1/0 level was 0.43 eV too low (13%), and its 0/−1 level 0.92 eV too high (28%). Against 46 measured levels of main-group defects in bulk crystals, placed in the middle of such stacks' channels, HSE06 gave a value for 43, and was 0.13 eV off on average (7% of the gap). That missed our marks, but beat predicting no change between like cases. Against 24 measured levels of transition metals placed likewise, HSE06 was 0.18 eV off on average (13% of the gap). That passed our check. Against 9 measured levels in insulators, which are less surely assigned, HSE06 gave a value for 7, and was 0.54 eV off on average (8% of the insulator's calculated gap), mostly too low. That missed our marks, but beat predicting no change between like cases. Against 36 measured valence offsets at insulators, HSE06 was 0.73 eV off on average (36% of their size), mostly too low. That missed our marks, but beat predicting no change between like cases. HSE06's isotropic hyperfine couplings were a median of 22% from 9 measured ones. That missed our marks, but beat predicting no change between like cases. This stack's HSE06 barrier for holes from GaN into amorphous Al₂O₃, at its (0001) face, is 0.65 eV (60%) under the median of 5 laboratories' measurements, which span 1.4 eV. This stack's HSE06 barrier for holes from GaN into amorphous Al₂O₃, at its (000-1) face, is 0.56 eV (28%) under one laboratory's measurement. This stack's HSE06 barrier for electrons from GaN into amorphous Al₂O₃, at its (0001) face, is 0.40 eV (18%) under one laboratory's measurement. A 4×4 k-mesh moved r²SCAN's formation energies of seven defects by up to 0.03 eV (about 1%) in a stack on Si that is 12 Å wide, and a Si vacancy's by 0.18 eV (about 5%) in one of 11 Å. The search for forms had one round unless the method says two, and it can miss a lower one, above all in a glass. After one round, a harder search put some charge over 0.1 eV lower in r²SCAN in 18 of 70 random defects, by 0.55 eV on average (19% of those formation energies) and up to 1.3. After two, a third round did so in 8 of 50 others, by 0.47 eV on average (23% of those formation energies) and up to 1.0. A state with fewer than two unpaired electrons had our DFT code's light search for lower electronic states, and its standard one lowered none of 180 such states. In 139 defects, VASP's r²SCAN levels on the same structures differed by 0.02 eV on average (0.8% of the first layer's HSE06 gap).", "notes": ["At a level outside the gap of GaN, one of the two charges would in time give its carrier to those bands. It stays at the defect here, since this thin cell's gap is wider or its own atoms hold it."], "conventions": "Edges, levels and orbitals count from each functional's own valence edge of GaN, where that layer comes nearest to the defect. A formation energy has the Fermi level there, and exchanges atoms with O₂ molecules and N₂ molecules. Atoms keep their numbers in the clean stack. The near atoms' places count from the defect's centre, with z across the layers. Each is at its periodic image nearest that, so a bond may cross the cell's edge. An IAO charge is an atom's charge in our DFT code's intrinsic atomic orbitals. A distortion includes any shift of whole layers against each other, which so small a cell can exaggerate.", "the_site_in_the_clean_stack_in_HSE06": {"atoms": [{"atom": "N11", "bonds_angstrom": ["Ga 1.937", "Ga 1.943", "Ga 1.951", "Al 2.068"], "bond_angles_degrees": [106.1, 106.6, 109.7, 109.9, 111.1, 113.2], "iao_charge": -0.87}]}, "band_edges_eV": {"HSE06": {"GaN": {"valence": 0.0, "conduction": 3.21}, "amorphous Al₂O₃": {"valence": -1.45, "conduction": 3.99}}, "HISS": {"GaN": {"valence": 0.0, "conduction": 4.06}, "amorphous Al₂O₃": {"valence": -1.72, "conduction": 4.79}}, "TASK": {"GaN": {"valence": 0.0, "conduction": 3.11}, "amorphous Al₂O₃": {"valence": -1.28, "conduction": 4.83}}, "r²SCAN": {"GaN": {"valence": 0.0, "conduction": 2.36}, "amorphous Al₂O₃": {"valence": -1.18, "conduction": 3.19}}, "G₀W₀ from HSE06, in the bulk crystal, on HSE06's scale, with no like correction to the defect's levels": {"known_error": "G₀W₀'s edges aren't shown to be better than the hybrids'. It has no vertex terms or vibrations, its gap of Si is 1.41 eV, or 26% over the 1.12 measured at room temperature, and a start from r²SCAN made seven crystals' gaps 6 to 15% narrower.", "GaN": {"valence": -0.8, "conduction": 3.11}}}, "lowest held charges as the Fermi level rises through the gap of GaN": {"HSE06": ["+1"], "HISS": ["+1"], "TASK": ["+1"], "r²SCAN": ["+1"]}, "charge_transition_levels": [{"charges": "+1/−1", "eV": {"HSE06": 3.95, "HISS": 4.51, "TASK": 3.67}, "against GaN": {"over the conduction edge": ["HSE06", "HISS", "TASK"]}, "in_HSE06": {"both_charges_can_be_the_lowest": true, "note": "The two charges differ in their bonds, so the distortion and any relaxation energy include that rebonding, which may have a barrier.", "from the edges of GaN, eV": {"over_valence": 3.95, "under_conduction": -0.73}, "from the edges of amorphous Al₂O₃, eV": {"over_valence": 5.4, "under_conduction": 0.04}, "eV in a cell of twice the area": 3.95}}], "charge_states": [{"charge": "+1", "formation_energy_eV": {"HSE06": -4.73, "HISS": -5.29, "r²SCAN": -4.16}, "in_HSE06": {"net_spin_moment_mu_B": 0, "atoms": [{"atom": "O286", "bonds_angstrom": {"Ga29": 1.939, "Ga25": 1.944, "Ga26": 1.945}, "bond_angles_degrees": [112.0, 112.6, 115.7], "iao_charge": -0.73}], "new_bonds_angstrom": {"Ga25–O286": 1.94, "Ga26–O286": 1.95, "Ga29–O286": 1.94}, "largest_move_of_a_host_atom_angstrom": {"within 5 Å": 0.33, "beyond": 0.15}, "included_correction_for_periodic_images_eV": 0.11, "near_atoms_angstrom": {"O286": [0.0, 0.0, 0.0], "Ga29": [1.78, 0.51, 0.56], "Ga25": [-0.52, -1.82, 0.43], "Ga26": [-1.35, 1.29, 0.54], "Al251": [0.08, 0.01, -2.67], "O187": [0.48, 1.7, -2.23], "O198": [-1.65, -0.34, -2.4], "N40": [-0.46, -1.78, 2.38], "O285": [1.38, -1.23, -2.4], "Ga56": [-0.01, -0.01, 3.07], "N41": [-1.33, 1.28, 2.46], "N44": [1.76, 0.51, 2.47], "N12": [-0.88, 3.03, -0.16], "N10": [0.88, -3.03, -0.2], "N13": [3.07, -0.72, -0.2], "N14": [2.18, 2.31, -0.02], "N8": [-3.09, 0.75, -0.13]}}, "change of HSE06's formation energy in a cell of twice the area, eV": 0.0}, {"charge": "−1", "formation_energy_eV": {"HSE06": 3.16, "HISS": 3.74}, "in_HSE06": {"net_spin_moment_mu_B": 0, "atoms": [{"atom": "O286", "bonds_angstrom": {"Al251": 1.785, "Ga25": 1.847, "Ga29": 2.159}, "bond_angles_degrees": [103.8, 118.9, 135.6], "iao_charge": -0.83}], "new_bonds_angstrom": {"Ga25–O286": 1.85, "Ga26–Ga29": 2.62, "Ga29–O286": 2.16, "Al251–O286": 1.78}, "largest_move_of_a_host_atom_angstrom": {"within 5 Å": 0.29, "beyond": 0.13}, "localised_orbitals": [{"eV": 2.64, "spin": "both", "filling": 1.0, "share_on_the_near_atoms": 0.6, "largest_shares": {"Ga26": 0.22, "Ga29": 0.16, "O286": 0.15, "N41": 0.08}}], "included_correction_for_periodic_images_eV": 0.09, "near_atoms_angstrom": {"O286": [0.1, -0.49, -0.76], "Ga29": [1.45, 0.58, 0.54], "Ga26": [-1.08, 1.27, 0.61], "Ga25": [-0.52, -1.88, 0.29], "Al251": [0.11, -0.13, -2.51], "O187": [0.48, 1.7, -2.24], "N40": [-0.46, -1.76, 2.31], "Ga56": [-0.03, 0.03, 3.03], "N8": [-2.99, 0.76, -0.1], "N13": [3.02, -0.68, -0.15], "N44": [1.78, 0.51, 2.52], "O198": [-1.74, -0.37, -2.6], "N14": [2.21, 2.34, -0.04], "N41": [-1.39, 1.33, 2.58], "N12": [-0.9, 3.1, -0.16], "N10": [0.91, -3.12, -0.22], "O285": [1.56, -1.38, -2.62]}}, "change of HSE06's formation energy in a cell of twice the area, eV": 0.01}], "to_add_to_HSE06's_formation_energies_eV": {"with N from GaN that is in equilibrium with the element Ga": -1.12, "with O from amorphous Al₂O₃ that is in equilibrium with the element Al": 5.0}, "charges_tried_and_not_held": {"HSE06": {"0": "an electron lay in the stack's own empty states, wholly or in part"}, "r²SCAN": {"0": "an electron lay in the stack's own empty states, wholly or in part"}}, "agreement_of_the_functionals": {"formation_energies_of_one_sign": "2 of 2"}, "run_times": ["r²SCAN relaxation in our DFT code, 7 runs (285 atoms): 92 to 368 s each on 16 vCPUs (AMD EPYC, Intel Xeon).", "search of the defect's forms with the learned potential PET-MAD, 2 runs (285 atoms): 206 to 277 s each on 16 vCPUs (AMD EPYC).", "r²SCAN single point with a search for lower states in our DFT code, 2 runs (285 atoms): 141 to 142 s each on 16 vCPUs (AMD EPYC).", "r²SCAN rough single points on the proposed forms in our DFT code, 2 runs (285 atoms): 92 to 119 s each on 16 vCPUs (AMD EPYC).", "relaxations with a learned potential, and not DFT, 2 runs (285 atoms): 8 to 10 s each on one shared H100.", "HSE06 relaxation in our DFT code, 4 runs (285 atoms): 342 to 4,100 s each on 16 vCPUs (AMD EPYC, Intel Xeon).", "HSE06 single point with a search for lower states in our DFT code, 3 runs (285 atoms): 611 to 1,162 s each on 32 vCPUs (AMD EPYC, Intel Xeon).", "HSE06 relaxation in our DFT code, 2 runs (285 atoms): 859 to 1,491 s each on 32 vCPUs (AMD EPYC, AMD EPYC 9755).", "HISS single point with a search for lower states in our DFT code, 3 runs (285 atoms): 607 to 2,163 s each on 32 vCPUs (AMD EPYC, Intel Xeon).", "TASK single point with a search for lower states in our DFT code, 3 runs (285 atoms): 132 to 476 s each on 16 vCPUs (AMD EPYC, Intel Xeon).", "HSE06 relaxation in our DFT code (570 atoms): 684 s on 60 vCPUs (Intel Xeon).", "HSE06 relaxation in our DFT code, 2 runs (570 atoms): 47 to 53 s each on one H100."]}